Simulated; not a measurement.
{"formula": "LiMgAsO4", "space_group": "Pnma", "property": "spin–orbit splittings at the band edges", "method": {"name": "r²SCAN with spin–orbit coupling", "program": "dft", "known_error": "In our tests on 11 semiconductors with no atom heavier than tellurium, r²SCAN's split-off energies were typically 5% under the measured ones (in Carrier and Wei, arXiv:cond-mat/0403409), while its gaps are usually too narrow, and its spin splittings have had only one test against measurement (Sakano et al., arXiv:1205.3005)."}, "notes": ["The bands, and so the gap, were made self-consistent with spin–orbit coupling, with no atom moved.", "The crystal has an inversion, which with time reversal keeps every level twofold, so no band's spins are split.", "The remaining notes are on the crystal's structure and ground state.", "The gap in r²SCAN is typically 20 to 30% too narrow, by our tests."], "structure": {"cell": {"a": 10.404, "b": 5.958, "c": 4.866}, "sites": [["Li", "4a", 0, 0, 0], ["Mg", "4c", 0.2257, 0.25, 0.4921], ["As", "4c", 0.4063, 0.25, 0.9325], ["O", "4c", 0.0555, 0.25, 0.7046], ["O", "4c", 0.4026, 0.25, 0.2766], ["O", "8d", 0.1701, 0.531, 0.2773]], "relaxed_in": "r²SCAN", "starting_structure": "a calculated one from the Materials Project"}, "values": {"r²SCAN_gap_without_the_coupling_eV": 4.57, "r²SCAN_gap_with_the_coupling_eV": 4.57, "valence_top_at": "Γ", "conduction_bottom_at": "Γ", "valence_spin_splitting_meV": 0, "valence_spin_splitting_coefficient_α_eV_Å": 0, "conduction_spin_splitting_meV": 0, "conduction_spin_splitting_coefficient_α_eV_Å": 0}, "ground_state": {"method": "r²SCAN", "program": "dft", "energy_above_hull_meV_per_atom": 3, "magnetic_order": "none"}, "notes_on_the_results": {"notes": ["Without the coupling, neither edge is a threefold level that lies clear of the other bands, so no split-off energy is given."]}, "run_times": {"this_property": ["r²SCAN+SOC single point with band energies (28 atoms, 36 k-points, with a search for the band edges over many further k-points): 28 s on 16 vCPUs (Intel Xeon)."]}}